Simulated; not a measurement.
{"formula": "MnPSe3", "space_group": "C2/m", "property": "altermagnetism and spin splitting", "method": {"name": "r²SCAN+rVV10", "program": "dft", "known_error": "Its classing of a given order agreed with a second analysis for all 137 antiferromagnets in our tests, so it is as sure as the calculated order and structure."}, "notes": ["The remaining notes are on the crystal's structure and ground state.", "Without a U, the gap in r²SCAN+rVV10 of a compound with moments on an open d shell can be several times too narrow.", "r²SCAN+rVV10 can choose the wrong magnetic order, or give one to a crystal that really has none."], "structure": {"cell": {"a": 6.347, "b": 11.002, "c": 7.074, "beta": 107.01}, "sites": [["Mn", "4g", 0, 0.1673, 0], ["P", "4i", 0.4463, 0, 0.8356], ["Se", "4i", 0.2483, 0, 0.2501], ["Se", "8j", 0.2483, 0.3336, 0.2515]], "relaxed_in": "r²SCAN+rVV10", "starting_structure": "a calculated one from the Open Quantum Materials Database"}, "values": {"is_altermagnet": false, "largest_spin_moment_within_a_sphere_μB": 4.38}, "measured": ["Measured on MnPSe3 (R-3): ordered moment 3.6 μB (for Mn, 1.5 K, neutron powder diffraction).", "Measured on MnPSe3 (R-3): ordered moment 4.67 μB (for Mn, give or take 0.15, at 15 K, by neutron total scattering, on a powder)."], "ground_state": {"method": "r²SCAN+rVV10", "program": "dft", "energy_above_hull_meV_per_atom": 0, "magnetic_order": "antiferromagnetic"}, "notes_on_the_results": {"notes": ["In the calculated order, spins are opposed in all of the Mn–Mn pairs at 3.66 Å and in all at 3.68 Å. The real crystal's pattern can be another.", "It isn't an altermagnet, since an inversion takes one spin's atoms to the other's, which makes the two spins' bands the same at every k-point. None of the orders that were searched is one."]}}